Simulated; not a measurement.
{"formula": "FeNb2S4", "space_group": "P-3m1", "property": "plasma frequency and Fermi velocity", "method": {"name": "r²SCAN+rVV10", "program": "The DFT code and BoltzTraP2 26.3.1", "known_error": "In our tests on 28 metals, its plasma frequencies missed the measured ones by 13% in the median and were mostly too high, most of all in the magnets Fe and FeSn, at 1.7 and 2.6 times the measured."}, "notes": ["BoltzTraP2 interpolated the bands from 2084 irreducible k-points. The sums over the Fermi surface are at 300 K, without spin–orbit coupling. The plasma frequency is Drude's, unscreened. All electrons are taken to have one mean free path λ, which isn't calculated. Correlations that make electrons heavier are left out.", "These are the figures of the magnetic order that is given, and can change much with that order.", "The remaining notes are on the crystal's structure and ground state.", "Without a U, r²SCAN+rVV10 can turn an insulating sulfide or selenide with moments into a metal, as r²SCAN did GaV₄S₈ in our tests, though most such metals had no gap in HSE06 either.", "r²SCAN+rVV10 can give a metal moments that are too large, or that the real one lacks, and can choose the wrong order.", "r²SCAN puts the magnetic metals Cr, Fe and Co too low in energy beside many of their compounds, so this crystal's energy above the hull may be too high."], "caution": "The crystal's structure or ground state is in some doubt; see the notes after the results.", "values": {"plasma_frequency_eV": 2.32, "rms_fermi_velocity_1e5_m_per_s": 3.32, "resistivity_times_mean_free_path_1e-16_ohm_m2": 31.6, "lowest_plasma_frequency_eV": 0.3, "highest_plasma_frequency_eV": 2.84, "resistivity_times_mean_free_path_along_best_axis_1e-16_ohm_m2": 21.2, "resistivity_times_mean_free_path_along_worst_axis_1e-16_ohm_m2": null}, "structure": {"cell": {"a": 3.334, "c": 12.242}, "sites": [["Fe", "1a", 0, 0, 0], ["Nb", "2c", 0, 0, 0.2561], ["S", "2d", "1/3", "2/3", 0.1237], ["S", "2d", "1/3", "2/3", 0.3818]], "relaxed_in": "r²SCAN+rVV10", "starting_structure": "a calculated one from the Alexandria database"}, "ground_state": {"method": "r²SCAN+rVV10", "program": "dft", "energy_above_hull_meV_per_atom": 80, "magnetic_order": "antiferromagnetic"}, "notes_on_the_results": {"notes": ["The plasma frequency is 2.84 eV in the ab plane and 0.30 along c, with a root mean square of 2.32. On their own k-mesh, these sums have 0.32 states per eV and atom at the Fermi level.", "The resistivity times λ is 21.2 × 10⁻¹⁶ Ω m² in the ab plane and 2200 along c, with a harmonic mean of 31.6. A product of over 999 isn't given as a value, since it is only rough, and the k-mesh's noise can make it far too low.", "The remaining notes are on the crystal's structure and ground state.", "Learned potentials relaxed some other structures of this formula and put them higher, and DFT didn't calculate them, so one may still be lower."]}, "run_times": {"this_property": ["r²SCAN+rVV10 single point with band energies, 12 runs (14 atoms, 450 k-points, spin-polarised): from 14 s (bands at 48 k-points) to 1.7 min (bands at 286 k-points) on 16 vCPUs, summing to 7.9 min.", "BoltzTraP2, band interpolation and Boltzmann transport, 5 runs (14 atoms, 12 bands): from 5 s (48 irreducible k-points) to 38 s (2,084 irreducible k-points) on 4 vCPUs (AMD EPYC), summing to 66 s.", "Together these used 2.2 vCPU-hours."]}}